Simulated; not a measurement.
{"formula": "SrMgZn3", "space_group": "P4_2/mmc", "property": "optical response and colour of a metal", "method": {"name": "r²SCAN", "program": "dft", "known_error": "In our tests on 21 metals, its reflectance near 633 nm missed the measured one by 4 percentage points in the median, but by 19 to 28 in copper, TiN and AuAl₂, and in an earlier test by 38 in VN."}, "notes": ["The spectrum is that of independent particles, without local fields or spin–orbit coupling. The free electrons' damping isn't calculated, but taken as 0.1 eV. The transitions between bands are smeared by 0.1 eV, and their lifetimes, which would smooth peaks and dips, are left out.", "A reflectance is a flat surface's at normal incidence, and the colour is that of its mirror reflection in daylight. They and ε are means over polarisations. The film is free-standing and has that mean ε, and the sunlight is AM1.5G. The sphere is far smaller than the wavelength, and a value for a range is a mean over photon energy.", "The lowest plasmon is taken as the first energy at which ε₁ rises through zero with an ε₂ under 2, or under 5 if that zero is sharp. The strongest peak of energy loss can lie far higher. Over 8 eV ε₁ often grazes zero, so the plasmon can be many eV wide, and another zero could have counted. Its energy hasn't been tested against measurement."], "structure": {"cell": {"a": 4.32, "c": 11.687}, "sites": [["Sr", "2e", 0, 0, 0.25], ["Mg", "2c", 0, 0.5, 0], ["Zn", "2d", 0, 0.5, 0.5], ["Zn", "4h", 0.5, 0.5, 0.1391]], "relaxed_in": "r²SCAN", "starting_structure": "a calculated one from the Alexandria database"}, "values": {"unscreened_plasma_energy_of_free_electrons_eV": 6.4, "least_unscreened_plasma_energy_over_polarisations_eV": 5.33, "polarisation_of_plasmon_and_onset": "across c", "lowest_plasmon_eV": 11.02, "interband_onset_eV": null, "reflectance_percent": {"450 nm": 69, "550 nm": 72, "633 nm": 73, "650 nm": 72}, "permittivity_at_633_nm": {"ε1": -14, "ε2": 14}, "interband_ε2": {"0.5 eV": 58, "0.75 eV": 27, "1 eV": 22, "1.25 eV": 17, "1.5 eV": 14, "2 eV": 13, "3 eV": 5.6, "5 eV": 3.4}, "plasmonic_quality_−ε1/ε2_at_633_nm": 1.0, "colour_CIELAB": {"L*": 88, "a*": -1, "b*": 3, "C*": 3}, "sunlight_absorbed_by_an_opaque_piece_percent": 23, "daylight_through_a_10_nm_film_percent": 32, "width_of_hyperbolic_range_eV": 0.0, "absorption_of_a_small_sphere_in_water_um2_per_um3": {"400 to 700 nm": 24, "700 to 1350 nm": 3.5}, "mean_interband_ε2_from_800_to_2500_nm": 24}, "ground_state": {"method": "r²SCAN", "program": "dft", "energy_above_hull_meV_per_atom": 35, "magnetic_order": "none"}, "notes_on_the_results": {"notes": ["The free electrons' plasma energy is 6.40 eV (6.9 across c and 5.3 along c). The plasmon is given for light polarised across c, where the crystal conducts best. With the transitions between bands, the lowest plasmon lies at 11.02 eV, where that polarisation's ε₁ rises through zero and ε₂, with the free electrons' part, is 0.44.", "For light polarised across c, the ε₂ of the transitions between bands is already over 1 at 0.3 eV, the lowest energy that is looked at, so no onset is given. A clear window, in which it stays under 1 just above the plasmon, is looked for only where the plasmon lies under 5 eV.", "The absorption of a small sphere of it in water has no strong, clear peak between 0.5 and 5 eV, but rises to 164 μm² per μm³ by 5 eV. The sphere's plasmon needs ε₁ near −3.5 and a small ε₂."]}, "run_times": {"this_property": ["r²SCAN single point with independent-particle optics (10 atoms, 294 k-points, 147-point k-mesh for the optics, 132 bands, k·p interpolation between the k-points): 94 s on 4 vCPUs (AMD EPYC)."]}}